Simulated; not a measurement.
{"formula": "GdZnTl", "space_group": "P6_3/mmc", "property": "plasma frequency and Fermi velocity", "method": {"name": "r²SCAN", "program": "The DFT code and BoltzTraP2 26.3.1", "known_error": "In our tests on 28 metals, its plasma frequencies missed the measured ones by 13% in the median and were mostly too high, most of all in the magnets Fe and FeSn, at 1.7 and 2.6 times the measured."}, "notes": ["The sums over the Fermi surface are at 300 K, without spin–orbit coupling. The plasma frequency is Drude's, unscreened. All electrons are taken to have one mean free path λ, which isn't calculated. Correlations that make electrons heavier are left out.", "These are the figures of the magnetic order that is given, and can change much with that order.", "The remaining notes are on the crystal's structure and ground state.", "A real form can lie above another if it is made at high pressure or temperature. DFT can also misrank two forms, as r²SCAN puts rutile above anatase, and hcp Co above bcc.", "r²SCAN can choose the wrong magnetic order in a metal."], "caution": "Some of these results are doubtful; see the notes after them.", "structure": {"cell": {"a": 4.704, "c": 7.272}, "sites": [["Gd", "2a", 0, 0, 0], ["Zn", "2c", "1/3", "2/3", 0.25], ["Tl", "2d", "1/3", "2/3", 0.75]], "relaxed_in": "r²SCAN", "starting_structure": "a calculated one from the Materials Project"}, "values": {"plasma_frequency_eV": 3.97, "rms_fermi_velocity_1e5_m_per_s": 5.57, "resistivity_times_mean_free_path_1e-16_ohm_m2": 18.4, "lowest_plasma_frequency_eV": 3.48, "highest_plasma_frequency_eV": 4.82, "resistivity_times_mean_free_path_along_best_axis_1e-16_ohm_m2": 13.0, "resistivity_times_mean_free_path_along_worst_axis_1e-16_ohm_m2": 23.3, "spin_polarisation_of_current_percent": -25}, "ground_state": {"method": "r²SCAN", "program": "dft", "energy_above_hull_meV_per_atom": 40, "magnetic_order": "ferromagnetic", "kind_of_order_is_decided_in_this_method": false}, "notes_on_the_results": {"notes": ["The plasma frequency is 3.48 eV in the ab plane and 4.82 along c, with a root mean square of 3.97.", "The resistivity times λ is 23.3 × 10⁻¹⁶ Ω m² in the ab plane and 13.0 along c, with a harmonic mean of 18.4.", "The mean plasma frequency is 2.43 eV for the majority spin and 3.15 eV for the minority spin, which add in squares. In these sums the two spins have 0.21 and 0.24 states per eV and atom, with root-mean-square velocities of 4.95 and 6.07 × 10⁵ m/s. With one relaxation time, the current's spin polarisation is 25%, in favour of the minority spin.", "These figures aren't quite converged: between the two densest k-meshes that were used, the lowest, the middle and the highest plasma frequency differ by 0.00, 0.00 and 0.31 eV, and their root mean square by 3%.", "A check of the slopes at some points suggests that the interpolation makes the plasma frequency about 4% too low.", "The remaining notes are on the crystal's structure and ground state.", "The crystal lies 40 meV per atom above another structure of this formula, one from OQMD in space group P6_3mc.", "The magnetic order is undecided, since the lowest states are too close to rank with confidence."]}, "run_times": {"this_property": ["r²SCAN single point with band energies (6 atoms, 756 k-points, bands at 56 k-points, spin-polarised): 26 s on 4 vCPUs (AMD EPYC).", "r²SCAN single point with band energies, 48 runs (6 atoms, 756 k-points, spin-polarised): from 14 s (bands at 591 k-points) to 32 s (bands at 569 k-points) on 16 vCPUs (AMD EPYC), summing to 17 min.", "BoltzTraP2, band interpolation and Boltzmann transport, 5 runs (6 atoms): from 10 s (8 bands, 56 irreducible k-points) to 51 s (10 bands, 1,911 irreducible k-points) on 4 vCPUs (AMD EPYC), summing to 1.9 min.", "BoltzTraP2, band interpolation and Boltzmann transport, 2 runs (6 atoms, 10 bands): 3.5 min (5,320 irreducible k-points) and 31 min (14,222 irreducible k-points) on 32 vCPUs.", "Together these used 23 vCPU-hours."]}}